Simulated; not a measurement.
{"formula": "LuNi", "space_group": "Pnma", "property": "relaxed structure and ground state", "method": {"name": "MS2", "program": "VASP 6.6.1", "in_general": "The crystal is relaxed with density functional theory in VASP, a plane-wave PAW code, using MS2, a meta-GGA functional, with spin. DFT starts from a learned potential's guess (PET-MAD or PET-OMat) where that lies near the starting structure, and from the starting structure too where the guess goes far. A few collinear magnetic orders are tried wherever a moment survives, and the relaxation keeps the starting symmetry unless such an order lowers it. All this is at 0 K, for perfectly ordered crystals, without zero-point energy, spin–orbit coupling, a Hubbard U or long-range dispersion forces. VASP gives the energies, forces and stresses, and our own optimiser moves the atoms and the cell, with the stress corrected for the finite cutoff. In our tests, runs on one structure settled in states up to 0.17 eV per atom apart, and volumes were up to 8% too small."}, "structure": {"cell": {"a": 6.823, "b": 4.028, "c": 5.273}, "sites": [["Lu", "4c", 0.1791, 0.25, 0.132], ["Ni", "4c", 0.0363, 0.25, 0.6261]], "relaxed_in": "MS2", "starting_structure": "a calculated one from the Materials Project", "before_relaxation": {"space_group": "Pnma", "cell": {"a": 6.887, "b": 4.015, "c": 5.297}, "sites": [["Lu", "4c", 0.1798, 0.25, 0.1321], ["Ni", "4c", 0.0355, 0.25, 0.626]]}}, "values": {"volume_Å3_per_atom": 18.11, "density_g_per_cm3": 10.71, "formation_energy_eV_per_atom": -0.402, "band_gap_eV": 0.0, "magnetic_order": "none"}, "notes_on_the_results": {"notes": ["Relaxed LuNi: space group Pnma, 8 atoms in the primitive cell, 18.11 Å³ per atom, 10.71 g/cm³", "Neighbours: Lu has 7 Ni at 2.78 to 2.84 Å and 8 Lu (6 at 3.46 and 2 at 3.63 Å). Ni has 2 Ni at 2.46 Å (110° apart) and 7 Lu at 2.78 to 2.84 Å.", "Formation energy: −0.402 eV per atom, from hcp Lu (space group P6_3/mmc) and ferromagnetic fcc Ni (space group Fm-3m).", "Magnetism: no moments. No lower state came from starting with parallel spins.", "Band gap (MS2): none, so it is a metal. The density of states at the Fermi level, averaged over about 0.1 eV, is 0.64 per eV per atom."]}, "run_times": {"this_calculation": ["VASP, MS2 single point, 4 runs (8 atoms, light settings): from 8.1 min (36 k-points, spin-polarised) to 23 min (160 k-points, spin-polarised) on 4 vCPUs, summing to 57 min.", "VASP, MS2 single point (8 atoms, 320 k-points): 8.0 min on 16 vCPUs (Intel Xeon).", "The learned potential PET-OMat, finite-difference Hessian to precondition DFT's relaxation, 2 runs (8 atoms): 7 to 14 s each on 4 vCPUs.", "VASP, MS2 relaxation, 2 runs (8 atoms): 16 min (120 k-points, 5 steps) and 25 min (320 k-points, 3 steps) on 16 vCPUs (AMD EPYC).", "VASP, MS2 single point with band energies (8 atoms, 320 k-points, bands at 170 k-points): 24 min on 16 vCPUs (AMD EPYC).", "Together these used 23 vCPU-hours."]}}